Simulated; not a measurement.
{"formula": "Ba4NiRe2O12", "space_group": "R-3m", "property": "effective masses", "method": {"name": "r²SCAN+U without spin–orbit coupling or phonons, as the bare bands' conductivity masses, averaged over each edge's carriers at 300 K", "program": "The DFT code and BoltzTraP2 26.3.1"}, "notes": ["A carrier's mass is the harmonic mean over directions.", "The distance to the next band is the least at one k-point, among the states within 0.1 eV of the edge.", "A density-of-states mass is that of one band with both spins which would hold as many carriers.", "Spin–orbit coupling on its heavy atoms can change the masses markedly.", "The moments are held in their order, which a real crystal may have lost at 300 K. Another order, even of nearly the same energy, can halve or double a heavy mass.", "These masses can depend strongly on the U, and with the same U two codes differed by a quarter in one of our tests. Real carriers in such a crystal may hop as small polarons, which are left out.", "Coordinates of k are in the reciprocal axes of the conventional cell.", "The remaining notes are on the crystal's structure and ground state.", "In our tests on oxides of divalent Mn or Ni, the gap in r²SCAN with a U was mostly too narrow, by up to 1.8 eV.", "r²SCAN+U can choose the wrong magnetic order, or give one to a crystal that really has none."], "caution": "Some of these results are doubtful; see the notes after them.", "structure": {"cell": {"a": 5.701, "c": 27.75}, "sites": [["Ba", "6c", 0, 0, 0.1305], ["Ba", "6c", 0, 0, 0.292], ["Ni", "3a", 0, 0, 0], ["Re", "6c", 0, 0, 0.4189], ["O", "18h", 0.1562, 0.8438, 0.454], ["O", "18h", 0.1577, 0.8423, 0.6231]], "relaxed_in": "r²SCAN+U (U = 2.4 eV on Ni)", "starting_structure": "a calculated one from the Open Quantum Materials Database"}, "values": {"electron_mass_mₑ": 2.5, "electron_masses_by_direction_mₑ": {"in the ab plane": 1.8, "along c": 9.8}, "electron_density_of_states_mass_mₑ": 5.7, "effective_density_of_conduction_states_at_300_K_per_cm3": 3.4e+20, "conduction_bottom_at": "near k = (0, 0.52, 0.17)", "distance_to_the_next_conduction_band_of_its_spin_eV": 0.06, "distance_to_the_conduction_bottom_of_the_other_spin_eV": 0.02, "hole_mass_mₑ": 3.1, "hole_masses_by_direction_mₑ": {"in the ab plane": 2.4, "along c": 7.5}, "hole_density_of_states_mass_mₑ": 7.9, "effective_density_of_valence_states_at_300_K_per_cm3": 5.6e+20, "valence_top_at": "zone-boundary point k = (0.5, 0, 0.5)", "distance_to_the_next_valence_band_of_its_spin_eV": 0.0, "distance_to_the_valence_top_of_the_other_spin_eV": 0.02}, "ground_state": {"method": "r²SCAN+U", "program": "dft", "energy_above_hull_meV_per_atom": 0, "magnetic_order": "ferromagnetic", "kind_of_order_is_decided_in_this_method": false}, "notes_on_the_results": {"notes": ["The remaining notes are on the crystal's structure and ground state.", "The magnetic order is undecided, since the lowest states are too close to rank with confidence."], "on_the_method": {"known_error": "We have no test on magnets or on bands as narrow as its holes', whose masses depend strongly on the functional and the U, and whose real carriers often hop as small polarons."}}, "run_times": {"this_property": ["r²SCAN+U single point with band energies, 6 runs (19 atoms, 196 k-points, spin-polarised): from 7 s (bands at 1 k-point) to 53 s (bands at 196 k-points) on 16 vCPUs, summing to 2.9 min.", "BoltzTraP2, band interpolation and Boltzmann transport (19 atoms, 27 bands, 456 irreducible k-points): 10 s on 4 vCPUs (AMD EPYC).", "Together these used 48 vCPU-minutes."]}}